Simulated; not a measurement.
{"material": "amorphous SiO₂/largely crystalline HfO₂ with an oxide layer of 75% Ag and 25% Be", "family": "dipole layers between amorphous silica and largely crystalline hafnia", "design": {"dopant": "Be", "codopant": "Ag", "share": 75}, "added_cations_1e14_per_cm2": {"Ag": 5.44, "Be": 1.81}, "method": "Learned potentials made this structure. NEP89 quenched the two films, and PET-MAD relaxed them, and then, with every mass set to 25 u, melted the middle of the stack at 5000 K, held it at 3200 K for 4.5 ps, cooled it to 1400 K in 9 ps and then to 100 K, and relaxed it. r²SCAN at 500 eV (PAW, Γ point, dipole correction) then relaxed it for up to 12 steps, towards 0.12 eV/Å. Atoms tagged 0 stayed where the potentials put them, and those tagged 2 moved as one body. The undoped stacks' and crystalline oxides' values were calculated beforehand in the DFT code, with the same PAW files. A threshold shift is the vacuum step of a blank, which is the same stack with a layer of HfO₂, less this stack's.", "check_against_measurements": "This method missed its check: for six elements, differences between mean shifts were 0.32 V off, where 0.25 was allowed and predicting no change gives 0.44. That supports a large change's direction, and not its size. The other quantities are unchecked. No measured shift was compared for Ag. No measured shift was compared for Be.", "limits": "There is no silicon channel, gate metal or fixed charge, and the layer was put at the interface by hand. The potentials have no explicit long-range electrostatics. PET-MAD's energies favour large dipoles more than r²SCAN's do, so it probably exaggerates differences between layers. The slab's free faces can set its gap. The melt's height is fixed by an assumed volume for each oxide, which the added thickness mostly repeats.", "note": "This is one small glass. Its step scatters from glass to glass by 0.6 to 1.2 V, depending on the layer, so only the mean of many is a prediction. A state's shares are as the DFT code divides it among the atoms, and another division would give other shares.", "zero_of_the_shifts": "The blank only adds HfO₂ to HfO₂, which should shift nothing, yet its vacuum step lies 0.26 ± 0.05 V from that of the stack with no layer, for an unknown cause. So the zero of these shifts is unsure by about that much, and those from the blank were mostly more negative than the measured ones.", "threshold_shift_of_all_cells_V": {"mean": -0.872, "standard_error": 0.078, "cells": 122, "mean_from_the_stack_with_no_layer": -0.612}, "r2SCAN": {"vacuum_step_hafnia_less_silica_eV": -0.539, "slab_gap_eV": 2.502, "highest_filled_state_shares": {"O": 0.47, "Si": 0.02, "Hf": 0.0, "Ag": 0.5, "Be": 0.0}, "lowest_empty_state_shares": {"O": 0.44, "Si": 0.02, "Hf": 0.09, "Ag": 0.44, "Be": 0.01}, "threshold_shift_V": -0.195, "largest_force_left_eV_per_angstrom": 0.071, "dopants": {"Ag": {"effective_coordination_number": 3.99, "oxygen_bond_angstrom": 2.378, "share_of_its_oxygens_on_Si": 0.57, "share_of_its_oxygens_on_Hf": 0.52}, "Be": {"effective_coordination_number": 3.36, "oxygen_bond_angstrom": 1.581, "share_of_its_oxygens_on_Si": 0.43, "share_of_its_oxygens_on_Hf": 1.0}}, "Si_O_Si_bridges": 41, "oxygens_on_one_Si": 14, "O_O_bonds": 0}, "structure_from_the_learned_potentials": {"cell_angstrom": [10.5, 10.5, 28.0], "elements": "O O Si O O O O O O O Si O O O Si Si O O Si Si O O Si Si O O Si O Si Si O Si Si Si Si Si O Si Si O Si O Si O O O O O Si O O O O O O Si O O O O O O O Si O O Si O O O O O O Hf Hf Hf O O O Hf O O O O O Hf O O O Hf Hf Hf O O O Hf O O O O O Hf O O O O O O O Hf O O O O Hf O Hf O O Hf Hf O O O Hf O O O O O Hf O Hf Hf Hf Hf O Hf O O O Hf O Hf O Ag Be Ag Ag Ag O Ag Be O O Ag O", "tags": "1010001011010010111101101000001110001111111110101111000010000010000101112211222121112211111212222121121221212212111112122111222222211112111222211111111111111", "positions_angstrom": [[8.667, 8.874, 9.877], [10.096, 2.97, 5.936], [3.954, 9.226, 12.545], [10.276, 7.886, 8.059], [8.275, 9.634, 7.416], [0.673, 5.413, 7.177], [8.429, 5.002, 10.196], [6.567, 9.819, 5.271], [1.113, 6.048, 9.516], [8.951, 1.737, 17.003], [7.968, 6.648, 6.285], [8.757, 6.52, 16.738], [10.433, 0.871, 7.48], [6.603, 4.826, 8.277], [6.459, 7.381, 12.103], [10.237, 1.318, 5.926], [5.301, 2.415, 13.366], [1.506, 4.074, 15.739], [8.149, 1.569, 11.675], [1.504, 4.9, 10.592], [8.426, 7.992, 5.429], [3.992, 1.895, 11.037], [5.11, 1.414, 12.101], [3.906, 7.888, 7.835], [7.029, 6.59, 13.451], [9.047, 0.356, 5.301], [1.273, 0.52, 8.311], [5.052, 3.951, 6.455], [8.095, 9.594, 5.803], [8.754, 8.41, 8.367], [6.56, 1.161, 11.374], [2.506, 9.01, 10.189], [3.246, 2.542, 9.742], [2.573, 0.771, 5.771], [4.541, 2.48, 6.906], [5.128, 10.182, 5.936], [1.957, 7.842, 11.083], [2.045, 5.553, 16.051], [8.888, 9.094, 11.472], [7.418, 8.693, 12.076], [6.8, 5.108, 9.966], [3.25, 9.944, 11.284], [4.797, 2.209, 14.94], [2.803, 4.056, 10.067], [1.666, 5.482, 12.073], [2.347, 10.496, 7.207], [3.874, 2.369, 17.398], [4.578, 6.407, 7.686], [9.388, 3.738, 9.926], [0.273, 3.836, 10.703], [6.039, 3.954, 10.726], [8.667, 2.32, 10.318], [7.896, 7.128, 7.854], [5.435, 1.147, 6.618], [3.135, 2.264, 6.11], [9.962, 4.317, 6.898], [8.996, 0.189, 11.783], [4.354, 2.448, 8.512], [2.32, 7.533, 7.596], [6.473, 6.124, 5.928], [8.878, 5.3, 6.175], [1.109, 0.936, 5.091], [3.82, 8.595, 9.276], [0.96, 6.769, 8.071], [9.624, 3.639, 8.345], [4.681, 8.892, 6.821], [5.628, 5.337, 7.078], [1.926, 1.78, 9.138], [3.78, 10.468, 5.012], [10.064, 8.272, 12.135], [3.231, 1.814, 14.821], [1.305, 9.817, 9.409], [5.695, 5.747, 20.978], [6.95, 2.245, 22.559], [4.438, 7.381, 17.71], [2.657, 2.441, 19.066], [8.418, 5.749, 21.164], [5.696, 2.246, 20.977], [5.658, 0.496, 22.934], [8.566, 7.106, 14.773], [5.656, 7.502, 22.933], [8.249, 2.474, 12.974], [6.475, 6.573, 10.688], [4.153, 8.151, 15.903], [0.403, 3.998, 22.925], [9.534, 7.497, 21.452], [1.049, 6.322, 17.108], [3.764, 0.634, 19.355], [1.572, 4.107, 18.94], [4.97, 0.605, 17.745], [1.639, 2.088, 15.922], [6.952, 9.244, 22.559], [6.548, 1.062, 18.716], [3.17, 2.248, 21.173], [5.698, 9.242, 20.975], [9.533, 3.997, 21.451], [0.404, 0.497, 22.926], [4.199, 3.885, 19.352], [8.42, 9.246, 21.165], [9.134, 4.079, 19.33], [10.186, 6.502, 14.083], [4.282, 7.5, 21.463], [2.286, 6.538, 14.757], [8.1, 7.495, 22.982], [2.845, 3.997, 22.985], [7.807, 9.557, 17.251], [5.657, 4.0, 22.934], [10.042, 6.854, 18.989], [8.097, 3.997, 22.977], [1.695, 9.246, 22.559], [6.999, 3.842, 18.061], [0.403, 7.497, 22.926], [0.059, 8.804, 17.112], [5.949, 6.104, 17.76], [1.45, 6.001, 19.138], [4.868, 0.012, 12.975], [8.248, 2.305, 18.737], [0.446, 5.741, 20.969], [3.07, 7.301, 19.142], [1.696, 5.745, 22.558], [6.952, 5.747, 22.559], [7.564, 7.542, 19.367], [1.47, 1.409, 17.784], [8.703, 9.081, 14.826], [9.533, 0.498, 21.453], [3.168, 9.25, 21.173], [2.844, 0.498, 22.988], [3.168, 5.749, 21.172], [0.443, 2.245, 20.971], [8.099, 0.496, 22.98], [4.284, 0.498, 21.464], [5.347, 9.138, 18.218], [7.349, 9.487, 19.151], [5.081, 4.19, 17.534], [9.522, 10.241, 16.338], [4.284, 4.0, 21.462], [8.952, 0.408, 19.394], [1.182, 7.219, 12.839], [3.47, 5.546, 16.927], [0.445, 9.242, 20.971], [8.416, 2.246, 21.165], [1.697, 2.247, 22.557], [2.842, 7.497, 22.986], [8.052, 5.801, 18.561], [0.314, 0.865, 15.214], [6.727, 4.331, 12.982], [10.222, 7.288, 17.419], [8.558, 2.398, 15.035], [7.223, 0.135, 13.996], [6.615, 2.246, 9.085], [4.957, 7.953, 12.36], [6.236, 8.896, 15.787], [3.181, 7.794, 14.821], [5.269, 3.606, 15.602], [5.532, 0.952, 15.74], [1.191, 9.845, 18.889], [2.811, 8.637, 13.565]]}, "structure_after_r2SCAN": {"cell_angstrom": [10.5, 10.5, 28.0], "elements": "O O Si O O O O O O O Si O O O Si Si O O Si Si O O Si Si O O Si O Si Si O Si Si Si Si Si O Si Si O Si O Si O O O O O Si O O O O O O Si O O O O O O O Si O O Si O O O O O O Hf Hf Hf O O O Hf O O O O O Hf O O O Hf Hf Hf O O O Hf O O O O O Hf O O O O O O O Hf O O O O Hf O Hf O O Hf Hf O O O Hf O O O O O Hf O Hf Hf Hf Hf O Hf O O O Hf O Hf O Ag Be Ag Ag Ag O Ag Be O O Ag O", "tags": "1010001011010010111101101000001110001111111110101111000010000010000101112211222121112211111212222121121221212212111112122111222222211112111222211111111111111", "positions_angstrom": [[8.624, 8.911, 9.858], [10.096, 2.97, 5.936], [3.877, 9.298, 12.496], [10.276, 7.886, 8.059], [8.275, 9.634, 7.416], [0.673, 5.413, 7.177], [8.398, 5.021, 10.191], [6.567, 9.819, 5.271], [1.07, 6.049, 9.519], [8.654, 1.936, 16.934], [7.968, 6.648, 6.285], [8.497, 6.715, 16.632], [10.433, 0.871, 7.48], [6.603, 4.826, 8.277], [6.37, 7.429, 12.042], [10.237, 1.318, 5.926], [5.189, 2.503, 13.342], [1.257, 4.271, 15.675], [8.082, 1.633, 11.664], [1.457, 4.908, 10.603], [8.426, 7.992, 5.429], [3.935, 1.93, 11.022], [5.045, 1.479, 12.094], [3.906, 7.888, 7.835], [6.88, 6.63, 13.399], [9.047, 0.356, 5.301], [1.273, 0.52, 8.311], [5.052, 3.951, 6.455], [8.095, 9.594, 5.803], [8.754, 8.41, 8.367], [6.496, 1.22, 11.384], [2.482, 9.019, 10.161], [3.218, 2.571, 9.722], [2.573, 0.771, 5.771], [4.541, 2.48, 6.906], [5.128, 10.182, 5.936], [1.955, 7.843, 11.055], [1.778, 5.748, 16.018], [8.831, 9.162, 11.45], [7.38, 8.7, 12.048], [6.768, 5.115, 9.962], [3.193, 10.005, 11.223], [4.559, 2.378, 14.88], [2.759, 4.077, 10.058], [1.583, 5.504, 12.082], [2.347, 10.496, 7.207], [3.54, 2.581, 17.303], [4.578, 6.407, 7.686], [9.352, 3.751, 9.919], [0.232, 3.835, 10.708], [6.002, 3.959, 10.707], [8.609, 2.341, 10.282], [7.896, 7.128, 7.854], [5.435, 1.147, 6.618], [3.135, 2.264, 6.11], [9.962, 4.317, 6.898], [8.911, 0.249, 11.77], [4.354, 2.448, 8.512], [2.32, 7.533, 7.596], [6.473, 6.124, 5.928], [8.878, 5.3, 6.175], [1.109, 0.936, 5.091], [3.812, 8.611, 9.264], [0.96, 6.769, 8.071], [9.624, 3.639, 8.345], [4.681, 8.892, 6.821], [5.628, 5.337, 7.078], [1.915, 1.791, 9.118], [3.78, 10.468, 5.012], [10.051, 8.384, 12.078], [2.997, 1.997, 14.689], [1.272, 9.812, 9.388], [5.272, 5.984, 20.905], [6.527, 2.482, 22.486], [4.156, 7.58, 17.687], [2.307, 2.674, 18.972], [7.995, 5.986, 21.091], [5.273, 2.482, 20.904], [5.235, 0.733, 22.861], [8.407, 7.262, 14.674], [5.233, 7.738, 22.86], [8.21, 2.613, 12.897], [6.41, 6.593, 10.644], [3.886, 8.373, 15.894], [-0.02, 4.234, 22.852], [9.111, 7.734, 21.379], [0.779, 6.523, 17.054], [3.379, 0.851, 19.272], [1.217, 4.342, 18.903], [4.63, 0.804, 17.689], [1.398, 2.28, 15.799], [6.529, 9.48, 22.486], [6.207, 1.284, 18.64], [2.747, 2.485, 21.1], [5.275, 9.479, 20.902], [9.109, 4.234, 21.378], [-0.019, 0.733, 22.853], [3.843, 4.101, 19.26], [7.997, 9.483, 21.092], [8.779, 4.307, 19.26], [10.022, 6.614, 14.002], [3.859, 7.737, 21.39], [2.072, 6.72, 14.725], [7.676, 7.732, 22.909], [2.421, 4.234, 22.912], [7.55, 9.772, 17.164], [5.233, 4.236, 22.861], [9.712, 7.033, 18.881], [7.674, 4.234, 22.904], [1.272, 9.483, 22.486], [6.678, 4.039, 17.958], [-0.021, 7.734, 22.853], [-0.175, 8.997, 17.084], [5.665, 6.308, 17.713], [1.118, 6.223, 19.116], [4.787, 0.077, 12.956], [7.918, 2.522, 18.652], [0.023, 5.978, 20.896], [2.777, 7.531, 19.104], [1.273, 5.982, 22.485], [6.528, 5.984, 22.486], [7.275, 7.771, 19.275], [1.152, 1.644, 17.662], [8.573, 9.231, 14.764], [9.11, 0.735, 21.38], [2.745, 9.486, 21.1], [2.42, 0.735, 22.915], [2.745, 5.986, 21.099], [0.02, 2.482, 20.898], [7.676, 0.733, 22.908], [3.861, 0.735, 21.391], [5.055, 9.352, 18.159], [7.025, 9.71, 19.058], [4.769, 4.384, 17.449], [9.3, 10.434, 16.298], [3.861, 4.236, 21.389], [8.617, 0.632, 19.318], [1.094, 7.267, 12.802], [3.203, 5.76, 16.876], [0.022, 9.479, 20.898], [7.993, 2.483, 21.092], [1.274, 2.484, 22.484], [2.419, 7.734, 22.913], [7.745, 6.02, 18.461], [0.052, 1.059, 15.131], [6.628, 4.39, 12.999], [9.945, 7.476, 17.348], [8.337, 2.575, 14.96], [7.039, 0.267, 14.051], [6.613, 2.231, 9.045], [4.879, 8.034, 12.275], [6.014, 8.988, 15.753], [2.967, 7.971, 14.797], [4.976, 3.805, 15.518], [5.253, 1.142, 15.725], [1.01, 10.008, 18.83], [2.71, 8.747, 13.495]]}, "run_times": ["melt and quench of 2 cells with the learned potential PET-MAD, 64 runs (157 atoms): 2,013 to 5,368 s each on 4 vCPUs (AMD EPYC, Intel Xeon).", "r²SCAN relaxation, 124 runs (157 atoms): 107 to 749 s each on 16 vCPUs (AMD EPYC, Intel Xeon).", "HSE06 single point, 4 runs (157 atoms): 592 to 692 s each on 16 vCPUs (AMD EPYC)."]}